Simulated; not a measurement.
{"formula": "Cs4CuAuP2", "space_group": "C2/m", "property": "orbital make-up of the electronic states", "method": {"name": "r²SCAN+rVV10, with Löwdin's projections of the states", "program": "our DFT code", "known_error": "In our tests on 61 crystals, our DFT code and VASP agreed within 0.05 eV on a centre and 1 point on a share nine times in ten, but another choice of orbitals often changes a share by 10 to 60% of itself, and typically moves a centre by 0.1 eV, or by 0.3 for an early metal's d and 0.7 for a metal's p."}, "notes": ["Our DFT code projects the states on free atoms' orbitals, made orthogonal by Löwdin's method, and our own script averages over energy, so counts and shares are approximate.", "A shell's centre is the mean energy of the middle 80% of its filled states, over all its element's atoms, and its marks are the means around their 10% and 90% points. Its count includes its share of the bonds, so a formally empty shell has one too.", "Energies are from the valence-band top, and states are counted down to −12 eV, or −17 for Cs 5p and P 3p. A shell may have gaps between its marks, so its centre is a mean and needn't be a level. Weight in a distant band can pull a mark far out, and the centre too.", "The shares of the highest filled and the lowest empty state are means over any states that are degenerate with them. Those within 0.3 eV can differ, since a flatter band nearby can outweigh that state.", "The empty d shell of Cs isn't projected on, so the other atoms' shares take in part of that weight.", "These states are calculated without spin–orbit coupling, which would split Au 5d and Cs 5p."], "caution": "Some of these results are doubtful; see the notes after them.", "values": {"filled_shells": {"Cs 5p": {"electrons_per_atom": 5.9, "centre_eV": -10.14, "lower_mark_eV": -10.9, "upper_mark_eV": -9.5}, "Cu 3d": {"electrons_per_atom": 9.8, "centre_eV": -2.28, "lower_mark_eV": -3.1, "upper_mark_eV": -1.5}, "Au 5d": {"electrons_per_atom": 9.7, "centre_eV": -4.22, "lower_mark_eV": -5.0, "upper_mark_eV": -3.1}, "P 3p": {"electrons_per_atom": 4.6, "centre_eV": -1.8, "lower_mark_eV": -4.4, "upper_mark_eV": -0.4}}, "shares_within_0.3_eV_of_the_valence_band_top_percent": {"P 3p": 65, "Cu 3d": 12, "Au 5d": 6, "the rest": 16}, "shares_within_0.3_eV_of_the_conduction_band_bottom_percent": {"P 3p": 5, "the rest": 94}, "shares_of_the_highest_filled_state_percent": {"P 3p": 70, "Cu 3d": 12, "Au 5d": 6, "the rest": 12}, "shares_of_the_lowest_empty_state_percent": {"P 3p": 5, "the rest": 95}}, "structure": {"cell": {"a": 7.604, "b": 10.903, "c": 6.303, "beta": 90.74}, "sites": [["Cs", "8j", 0.1495, 0.3301, 0.2511], ["Cu", "2a", 0, 0, 0], ["Au", "2c", 0, 0, 0.5], ["P", "4i", 0.2224, 0, 0.2328]], "relaxed_in": "r²SCAN+rVV10", "starting_structure": "a calculated one from the Open Quantum Materials Database"}, "ground_state": {"method": "r²SCAN+rVV10", "program": "our DFT code", "energy_above_hull_meV_per_atom": 0, "magnetic_order": "none"}, "notes_on_the_results": {"notes": ["The highest energy at which Cs 5p holds most of the states is −9.37 eV, with no empty range between that and the next filled states.", "The rest of the states lies in shells that aren't named, such as most elements' outer s, or in no orbital, as between the atoms. At the conduction-band bottom it is so large that the named shells are a poor description. Most metals' empty p shells aren't projected on, so their neighbours' counts and shares take in part of that weight.", "The remaining notes are on the crystal's structure and ground state.", "At its size, the gap in r²SCAN+rVV10 is typically 20 to 40% too narrow, by our tests, and can be under half the real one."]}, "run_times": {"this_property": ["Our DFT code, r²SCAN+rVV10 single point with density of states (8 atoms, 4×4×4 k-mesh, 9×9×9 k-mesh for the density of states): 29 s on 16 vCPUs (Intel Xeon)."]}}